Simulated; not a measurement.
{"formula": "LaScO3", "space_group": "R-3c", "property": "relaxed structure and formation energy", "method": {"name": "r²SCAN", "program": "dft", "known_error": "On oxides and halides in our tests, it missed measured formation enthalpies by 0.07 eV per atom and volumes by 1% on average. Its competing phases and elements may have used any of our builds. Put on one zero, their energies agreed within 0.13 meV per atom in nine of ten, but about one magnetic run in fifty ended in another state."}, "notes": ["A learned potential took the relaxation's first steps, and DFT finished it. No distortion of lower symmetry was looked for, except any that an order of spins or orbitals brings, so the crystal may be unstable against one.", "The hull is built from a list of measured and predicted phases of these elements, in the same method. Most of those were relaxed by a learned potential and then loosely by DFT, which in a few left the potential's cell as it was.", "In our tests the cohesive energies of 22 transition metals missed by 0.4 eV per atom on average, and a compound carries its elements' errors in proportion.", "The formation energy is relative to double hcp La, hcp Sc (ferromagnetic in r²SCAN, unlike the real metal; the moments lower that metal by about 40 meV per Sc atom) and O₂ molecules.", "The gap in r²SCAN is typically 20 to 30% too narrow, by our tests."], "values": {"formation_energy_eV_per_atom": -3.811, "energy_above_hull_meV_per_atom": 22, "cohesive_energy_eV_per_atom": 7.11, "band_gap_eV": 4.62, "gap_is_direct": true, "least_direct_gap_eV": 4.62, "density_g_per_cm3": 5.79, "volume_Å3_per_atom": 13.29, "magnetic_order": "none", "dimensions_of_bonding": 3, "is_polar": false, "nearest_neighbours_Å": {"Sc–O": 2.09, "La–O": 2.36}, "neighbours": {"La": "9 O (3 at 2.36 and 6 at 2.89 Å) [3 more O at 3.40 Å]", "Sc": "6 O at 2.09 Å [ScO₆ octahedron]", "O": "2 Sc at 2.09 Å (151° apart) and 3 La (1 at 2.36 and 2 at 2.89 Å)"}, "shortest_distances_of_other_pairs_Å": {"La–Sc": 3.46}, "lowest_mixture_of_other_formulas": [{"formula": "La2O3", "space_group": "P-3m1", "share_of_atoms": 0.5, "formation_energy_eV_per_atom": -3.683, "structure_is_from": "the Materials Project"}, {"formula": "Sc2O3", "space_group": "Ia-3", "share_of_atoms": 0.5, "formation_energy_eV_per_atom": -3.857, "structure_is_from": "the Materials Project"}], "energy_above_that_mixture_meV_per_atom": -41}, "measured": ["Measured on LaScO3 (Pnma): band gap 6.0 eV (onset of optical conductivity).", "Measured on LaScO3 (perovskite, Pnma): density 5.786 g/cm³ (from unit-cell volume).", "Measured on LaScO3 (Pnma): volume 13.31 Å³/atom (diffraction)."], "structure": {"cell": {"a": 5.765, "c": 13.853}, "sites": [["La", "6a", 0, 0, 0.25], ["Sc", "6b", 0, 0, 0], ["O", "18e", 0.41, 0, 0.25]], "relaxed_in": "r²SCAN", "before_relaxation": {"source": "a calculated one from the Open Quantum Materials Database", "space_group": "R-3c", "cell": {"a": 5.754, "c": 13.748}, "sites": [["La", "6a", 0, 0, 0.25], ["Sc", "6b", 0, 0, 0], ["O", "18e", 0.409, 0, 0.25]]}}, "notes_on_the_results": {"notes": ["Through its 9 O, La shares faces with 2 Sc, edges with 6 La and 6 Sc, and corners with 6 La. Through its 6 O, Sc shares faces with 2 La, edges with 6 La, and corners with 6 Sc (Sc–O–Sc 151°).", "The crystal lies 22 meV per atom above another structure of this formula, a measured one (COD 1532823) in space group Pnma. That structure has a formation energy of −3.833 eV per atom and 13.3 Å³ per atom, and is listed with 20 atoms in its primitive cell. On its own mesh of k-points, that structure's gap is 4.5 eV in r²SCAN.", "No moments survive from a start with parallel spins.", "The band gap is direct, at Γ."]}, "run_times": {"relaxation_and_ground_state": ["The learned potential PET-MAD, first guess at the structure, which DFT may not use (10 atoms): 12 s on 4 vCPUs (Intel Xeon).", "r²SCAN single point, 2 runs (10 atoms): 6 s (4×4×4 k-mesh, spin-polarised) and 8 s (7×7×7 k-mesh) on 4 vCPUs (AMD EPYC).", "r²SCAN relaxation (10 atoms, 4×4×4 k-mesh, 4 steps): 6 s on 4 vCPUs (AMD EPYC).", "r²SCAN single point with band energies, 2 runs (10 atoms, 4×4×4 k-mesh): 6 s (bands at 3 k-points) and 10 s (bands at 60 k-points) on 4 vCPUs (AMD EPYC).", "Together these used 3.2 vCPU-minutes."]}}